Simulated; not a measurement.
{"formula": "Na2HgPdCl6", "space_group": "P1", "property": "orbital make-up of the electronic states", "method": {"name": "r²SCAN+rVV10, with Löwdin's projections of the states", "program": "our DFT code", "known_error": "In our tests on 61 crystals, our DFT code and VASP agreed within 0.05 eV on a centre and 1 point on a share nine times in ten, but another choice of orbitals often changes a share by 10 to 60% of itself, and typically moves a centre by 0.1 eV, or by 0.3 for an early metal's d and 0.7 for a metal's p."}, "notes": ["Our DFT code projects the states on free atoms' orbitals, made orthogonal by Löwdin's method, and our own script averages over energy, so counts and shares are approximate.", "A shell's centre is the mean energy of the middle 80% of its filled states, over all its element's atoms, and its marks are the means around their 10% and 90% points. Its count includes its share of the bonds, so a formally empty shell has one too.", "Energies are from the valence-band top, and states are counted down to −12 eV, or −17 for Hg 5d and Cl 3p. A shell may have gaps between its marks, so its centre is a mean and needn't be a level. Weight in a distant band can pull a mark far out, and the centre too.", "The shares of the highest filled and the lowest empty state are means over any states that are degenerate with them. Those within 0.3 eV can differ, since a flatter band nearby can outweigh that state.", "The rest of the states lies in shells that aren't named, such as most elements' outer s, or in no orbital, as between the atoms. Most metals' empty p shells aren't projected on, so their neighbours' counts and shares take in part of that weight.", "These states are calculated without spin–orbit coupling, which would split Hg 5d.", "The remaining notes are on the crystal's structure and ground state.", "In our tests on compounds of Rh, Ir, Pd, Pt or Au with oxygen or a halogen, the gap in r²SCAN+rVV10 was typically 30 to 50% narrower than HSE06's, which may itself be too wide."], "caution": "The crystal's structure or ground state is in some doubt; see the notes after the results.", "values": {"filled_shells": {"Hg 5d": {"electrons_per_atom": 9.9, "centre_eV": -6.23, "lower_mark_eV": -6.9, "upper_mark_eV": -4.5}, "Pd 4d": {"electrons_per_atom": 8.8, "centre_eV": -1.62, "lower_mark_eV": -4.4, "upper_mark_eV": -0.2}, "Cl 3p": {"electrons_per_atom": 5.5, "centre_eV": -2.59, "lower_mark_eV": -4.6, "upper_mark_eV": -1.0}}, "shares_within_0.3_eV_of_the_valence_band_top_percent": {"Pd 4d": 66, "Cl 3p": 26, "Hg 5d": 1, "the rest": 8}, "shares_within_0.3_eV_of_the_conduction_band_bottom_percent": {"Cl 3p": 47, "Pd 4d": 44, "Hg 5d": 1, "the rest": 9}, "shares_of_the_highest_filled_state_percent": {"Pd 4d": 57, "Cl 3p": 30, "Hg 5d": 2, "the rest": 11}, "shares_of_the_lowest_empty_state_percent": {"Cl 3p": 46, "Pd 4d": 39, "Hg 5d": 2, "the rest": 13}}, "structure": {"cell": {"a": 6.578, "b": 6.584, "c": 7.231, "alpha": 88.91, "beta": 62.26, "gamma": 65.9}, "sites": [["Na", "1a", 0, 0, 0], ["Na", "1a", 0.0215, 0.4697, 0.5172], ["Hg", "1a", 0.4071, 0.8019, 0.4342], ["Pd", "1a", 0.39, 0.3155, 0.9581], ["Cl", "1a", -0.0353, 0.8908, 0.6542], ["Cl", "1a", 0.2288, 0.0988, 0.1868], ["Cl", "1a", 0.2621, 0.2246, 0.733], ["Cl", "1a", 0.527, 0.3849, 0.1824], ["Cl", "1a", 0.5121, 0.5674, 0.7601], ["Cl", "1a", 0.8468, 0.714, 0.2432]], "relaxed_in": "r²SCAN+rVV10", "starting_structure": "a calculated one from the Alexandria database"}, "ground_state": {"method": "r²SCAN+rVV10", "program": "our DFT code", "energy_above_hull_meV_per_atom": 37, "magnetic_order": "none"}, "notes_on_the_results": {"notes": ["The remaining notes are on the crystal's structure and ground state.", "The crystal's relaxation moved far from the starting structure."]}, "run_times": {"this_property": ["Our DFT code, r²SCAN+rVV10 single point with density of states (10 atoms, 100 k-points, 900-point k-mesh for the density of states): 90 s on 16 vCPUs (Intel Xeon)."]}}